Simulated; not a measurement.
{"formula": "Rb4Be3O5", "space_group": "C2/c", "property": "refractive index and optical absorption", "method": {"name": "r²SCAN by independent particles, moved to HSE06's gap, without excitons, local fields, phonons or spin–orbit coupling", "program": "dft", "known_error": "In our tests on 54 crystals with direct gaps over 1.2 eV, it missed the refractive index measured below the gap by 3% on average, while Abbe numbers were about a quarter too high, and absorption near the edge was often only half the measured."}, "notes": ["The onsets rest on HSE06's gap, which is too narrow in such oxides, and leave out excitons, which lower a real edge and so take back some of that error: little of it in MgO, and more than all of it in cubic Li₂O.", "The remaining notes are on the crystal's structure and ground state.", "The gap in r²SCAN is typically 20 to 30% too narrow, by our tests."], "structure": {"cell": {"a": 10.828, "b": 7.266, "c": 11.297, "beta": 117.98}, "sites": [["Rb", "8f", 0.1646, 0.101, 0.0926], ["Rb", "8f", 0.1677, 0.4124, 0.574], ["Be", "4e", 0, 0.2323, 0.25], ["Be", "4e", 0, 0.5217, 0.25], ["Be", "4e", 0, 0.8117, 0.25], ["O", "4e", 0, 0.0225, 0.25], ["O", "8f", 0.0541, 0.3218, 0.8722], ["O", "8f", 0.117, 0.3626, 0.2571]], "relaxed_in": "r²SCAN", "starting_structure": "a guess, made by putting other elements into another crystal's structure, and relaxing or resizing it with learned potentials"}, "values": {"refractive_index_at_long_wavelengths": 1.64, "electronic_permittivity": 2.69, "refractive_index_at_589_nm": 1.66, "refractive_index_at_589_nm_by_polarisation": {"along b": 1.65, "at 58° from a": 1.66, "at 30° from c": 1.67}, "birefringence_at_long_wavelengths": 0.015, "birefringence_at_589_nm": 0.018, "abbe_number": 47, "onset_of_direct_absorption_at_1_per_μm_eV": 4.89, "onset_above_band_gap_eV": 0.3, "onset_of_direct_absorption_at_10_per_μm_eV": 6.19, "direct_absorption_at_589_nm_per_μm": 0, "efficiency_of_an_ideal_solar_cell_0.5_μm_thick_by_direct_absorption_percent": 0.0}, "ground_state": {"method": "r²SCAN", "program": "dft", "energy_above_hull_meV_per_atom": 0, "magnetic_order": "none"}, "notes_on_the_results": {"notes": ["Every transition is moved up by 0.88 eV, which makes the least direct gap 4.60 eV, as in HSE06. That is also its band gap, to within 0.02 eV.", "The transition across r²SCAN's least direct gap, at Γ, is weak: its Kane energy 2|p|²/m is 0.39 eV, as a mean over polarisations. That is summed over the 2 transitions within about 0.03 eV of the lowest. The first transition at that point whose mean Kane energy is 1 eV or more lies 1.95 eV higher.", "Some polarisation reaches 1 per μm at 4.70 eV, and at 5.20 eV all of them do, a spread of 0.50 eV. The first polarisation lies at 56° from c and the last along b, 90° apart.", "Up to 12 eV, the mean ε₂, smoothed by 0.1 eV, has peaks of 2.0 at 7.9 eV and 2.4 at 9.1 eV."]}, "run_times": {"this_property": ["HSE06 single point with band energies (24 atoms, 15 k-points, bands at 6 k-points): 12 s on 16 vCPUs (AMD EPYC).", "r²SCAN single point with independent-particle optics (24 atoms, 48 k-points, 152 bands, k·p interpolation between the k-points): 90 s on 4 vCPUs (Intel Xeon).", "r²SCAN single point with independent-particle optics (24 atoms, 48 k-points, 1 k-point for the optics, 45 empty bands): 32 s on 4 vCPUs (Intel Xeon).", "Together these used 11 vCPU-minutes."]}}